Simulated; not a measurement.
{"formula": "ScZrAu2Ga2", "space_group": "P-6m2", "property": "surface energy and work function", "of": {"face": "(1 0 -1 1)", "terminations": ["Au, with Ga at 1.31 Å beneath it as cut", "Zr, with Ga at 0.40 Å beneath it as cut"]}, "method": {"name": "r²SCAN on a slab", "program": "dft", "known_error": "In our r²SCAN tests, work functions were 0.2 eV too low on average and up to 0.7 (37 faces of 16 crystals), and five elements' mean surface energies within 21% of measurement; compounds' are untested."}, "notes": ["The surface stress is rough: in our test on one face of a metal, it went from 0.8 to 1.9 N/m with the mesh and the thickness.", "The cut breaks 11.9 Zr–Au (3.12 Å), 9.0 Sc–Au (2.93 Å), 9.0 Sc–Ga (3.17 Å), 6.0 Au–Ga (2.56 Å), 6.0 Zr–Ga (2.89 Å), 3.0 Au–Au (2.99 Å) and 3.0 Sc–Zr (3.34 Å) bonds per nm², for the two new faces together.", "The slab's two sides differ, so its energy and stress are their means, and any pair of numbers is in the order of the terminations.", "The slab is bare and stoichiometric. A learned potential (PET-OMat) chose its cut and starting positions, from which r²SCAN relaxed it, with its middle held. A reconstruction may have been missed, and no other thickness was tried.", "The values leave out spin–orbit coupling."], "structure": {"cell": {"a": 4.368, "c": 6.674}, "sites": [["Sc", "1a", 0, 0, 0], ["Zr", "1b", 0, 0, 0.5], ["Au", "2h", "1/3", "2/3", 0.2239], ["Ga", "2i", "2/3", "1/3", 0.2874]], "relaxed_in": "r²SCAN", "starting_structure": "a calculated one from the Open Quantum Materials Database", "slab": {"atoms": 30, "thickness_A": 16.5, "surface_cell": {"a": 4.37, "b": 7.98, "gamma": 74.1}}}, "values": {"mean_surface_energy_J_per_m2": 1.63, "work_function_eV": [3.9, 3.78], "mean_tensile_surface_stress_averaged_over_directions_N_per_m": 0.1, "outer_atoms_move_out_from_slab_middle_A": [{"Au": -0.16}, {"Zr": -0.38}]}, "ground_state": {"method": "r²SCAN", "program": "dft", "energy_above_hull_meV_per_atom": 22, "magnetic_order": "none"}, "notes_on_the_results": {"notes": ["Another cut of this face gives 1.6 J/m², as the mean of its two sides."]}, "run_times": {"this_property": ["The learned potential PET-OMat, first guess at the structure, which DFT may not use (6 atoms): 9 s on 4 vCPUs (AMD EPYC).", "The learned potential PET-OMat, screening and relaxations of candidate slabs, 3 runs (at most 112 atoms): from 45 s (1 face) to 3.8 min (12 faces) on 16 vCPUs, summing to 5.8 min.", "r²SCAN relaxation in a fixed cell, 6 runs (cell with vacuum): from 10 s (12 atoms, 81 k-points, 4 steps) to 7.2 min (60 atoms, 25 k-points, 6 steps) on 16 vCPUs (Intel Xeon), summing to 15 min.", "r²SCAN single point, 4 runs: from 32 s (6 atoms, 1,690 k-points) to 2.6 min (6 atoms, 1,820 k-points) on 4 vCPUs (Intel Xeon), summing to 5.6 min.", "r²SCAN single point, 8 runs: from 45 s (24 atoms, 104 k-points, cell with vacuum) to 4.2 min (60 atoms, 49 k-points, cell with vacuum) on 16 vCPUs (Intel Xeon), summing to 14 min.", "Together these used 9.7 vCPU-hours.", "These runs were for 6 cuts of its faces together."]}}